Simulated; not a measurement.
{"material": "amorphous Si₅₄N₄₆ at 2.782 g/cm³", "nominal_atomic_percent": {"N": 46.0, "Si": 54.0}, "how_its_cells_were_made": "Learned potentials (NEPs) cooled 6 melts of about 100 atoms (starting temperature 3600 to 4400 K) at 6.8 to 31 K/ps, at the stated density. Of several coolings of each, the amorphous one of lowest energy was annealed by the learned potential PET-MAD. The amorphous ones were 6 from NEP89. VASP, in r²SCAN+rVV10 without spin, then relaxed each glass's atoms at 0 K. Springs hindered gas molecules from forming while it was hot. The density is an input. So fast a quench leaves far more dangling bonds than a real film has, and the composition may really crystallise or unmix.", "cell": "Number 5 of 6. One cell's values scatter about the glass's.", "atoms_in_the_cell": {"N": 46, "Si": 54}, "structure": {"method": "A learned potential's quench, last relaxed in r²SCAN+rVV10 by our DFT code.", "cubic_cell_side_angstrom": 10.885, "positions_angstrom": {"N": [[6.96, 0.21, 0.68], [0.44, 9.54, 1.96], [2.67, 2.0, 7.21], [4.92, 5.92, 6.67], [2.35, 9.03, 10.2], [5.05, 9.65, 3.56], [10.07, 5.2, 1.62], [6.88, 9.18, 9.28], [5.98, 8.76, 1.23], [0.61, 8.92, 4.78], [3.79, 10.81, 0.81], [0.26, 7.69, 0.45], [4.77, 2.34, 9.27], [0.32, 0.31, 6.61], [1.38, 6.65, 9.16], [7.53, 4.86, 5.77], [6.21, 6.95, 4.5], [0.72, 8.86, 7.71], [7.72, 10.4, 3.37], [0.03, 2.49, 8.19], [4.32, 10.48, 8.68], [3.44, 1.72, 4.45], [1.87, 0.77, 9.45], [9.62, 7.5, 2.98], [5.78, 1.41, 2.93], [2.46, 4.15, 9.15], [7.09, 5.64, 2.04], [8.71, 9.56, 7.14], [7.33, 7.15, 7.36], [3.06, 8.35, 1.97], [2.91, 10.31, 6.25], [2.06, 4.89, 1.05], [10.4, 5.98, 5.17], [3.3, 7.99, 7.64], [7.08, 6.65, 10.25], [9.51, 7.46, 8.98], [3.59, 7.58, 4.81], [8.47, 8.79, 0.87], [4.98, 4.62, 0.34], [1.38, 6.54, 3.25], [4.16, 5.82, 2.69], [7.12, 3.95, 10.24], [5.6, 9.07, 6.43], [5.58, 3.95, 4.06], [3.77, 2.94, 2.03], [2.13, 5.65, 6.54]], "Si": [[9.26, 1.87, 8.31], [9.16, 0.33, 4.12], [0.84, 5.12, 2.3], [8.97, 4.96, 4.75], [6.44, 3.49, 5.55], [8.1, 6.42, 8.77], [0.77, 3.31, 3.83], [4.46, 9.4, 1.81], [6.01, 1.15, 6.15], [1.54, 5.29, 8.17], [1.64, 8.66, 0.91], [3.02, 7.07, 3.2], [3.41, 6.79, 6.37], [4.86, 4.29, 7.0], [4.63, 2.58, 3.45], [10.75, 6.72, 9.98], [5.8, 5.62, 3.33], [5.16, 8.37, 4.76], [7.25, 10.84, 9.86], [8.51, 4.11, 9.14], [1.19, 1.3, 7.85], [5.52, 0.88, 8.6], [10.13, 4.68, 10.74], [1.33, 1.69, 10.84], [9.52, 0.02, 9.7], [8.79, 5.92, 2.64], [7.02, 8.25, 10.76], [6.59, 5.32, 0.33], [3.71, 4.61, 1.5], [1.19, 9.73, 6.27], [1.95, 8.16, 8.72], [9.93, 9.0, 8.3], [7.38, 9.79, 1.75], [6.61, 1.73, 1.4], [5.66, 3.11, 10.61], [0.74, 4.81, 5.73], [1.95, 1.3, 3.54], [6.16, 0.08, 3.96], [7.11, 8.84, 7.53], [3.47, 3.06, 8.32], [4.09, 9.48, 7.27], [2.98, 1.39, 1.49], [1.44, 3.95, 10.58], [10.18, 1.05, 0.77], [9.36, 0.25, 6.5], [10.54, 4.11, 7.65], [0.05, 7.32, 4.14], [6.57, 6.29, 6.1], [8.79, 2.57, 1.68], [9.4, 2.75, 3.91], [10.02, 8.4, 1.54], [3.55, 1.07, 6.02], [3.14, 10.54, 10.01], [0.42, 10.26, 3.57]]}}, "density": {"method": "It's an input.", "g_per_cm3": 2.78}, "pressure": {"method": "The static pressure at that density, in r²SCAN+rVV10 by our DFT code.", "known_error": "It was within 1.5 GPa of VASP's in 19 films. It depends on the quench, and isn't a prediction of a deposited film's stress.", "gpa": -4.5}, "thermal_conductivity": {"method": "Calculated by the harmonic theory of Allen and Feldman, in r²SCAN+rVV10 without spin, by our plane-wave PAW DFT code. That relaxed the cell's atoms again at its volume, to 0.003 eV/Å, and found its force constants by perturbation theory, at 500 eV and the k-point (¼, ¼, ¼). They were interpolated to 4×4×4 wavevectors, with the long-ranged forces of the Born charges. A mode's diffusivity sums its couplings to the others by the heat flux, and we gave that sum's delta function a Gaussian's standard deviation of 1.6 meV, which is four spacings of the lower half of the modes. The modes have Bose–Einstein statistics, and the structure is frozen at every temperature. Anharmonicity, the long free paths of sound waves, any electrons' heat and a film's interfaces are left out.", "known_error": "It failed its check, and can read far too low. For 17 films of silicon nitride, silicon and carbon at room temperature, it gave a median 0.7 of the measured value, and 0.4 to 1.0 for eight in ten. It told them apart no better than one constant does. Hydrogenated silicon came out at a third of the measured value, and a bulk diamond-like carbon at under a tenth. Three carbon films read 0.8 to 1.5 at room temperature, and 0.4 to 0.9 at 100 K.", "cautions": ["Some of these results are doubtful; see the notes after them."], "at_300_k_w_per_m_k": 1.14, "along_x_y_and_z_at_300_k_w_per_m_k": [1.16, 1.14, 1.12], "by_temperature_w_per_m_k": {"100 K": 0.48, "150 K": 0.737, "200 K": 0.92, "250 K": 1.05, "300 K": 1.14, "400 K": 1.26, "500 K": 1.32, "600 K": 1.37}, "notes_on_the_results": {"cautions": ["In this cell, halving or doubling the Gaussian changes the value at 100 K by 22%."]}}, "dielectric_response": {"method": "Perturbation theory in r²SCAN+rVV10 by our DFT code, on a shifted 2×2×2 mesh, with the ions' part from the harmonic modes at Γ. One soft mode can dominate that part in a cell.", "known_error": "These weren't checked against measurements, and defect levels in a quenched cell's gap can inflate them. In 16 cells the electronic constant was a median 7% above that of a method in VASP, and the static one 11%.", "electronic_dielectric_constant": 6.96, "static_dielectric_constant": 11.1, "mean_born_charges_e": {"N": -2.85, "Si": 2.43}}, "run_times": ["r²SCAN+rVV10 relaxation, perturbation theory with a field and Allen–Feldman sums in our DFT code (100 atoms): 773 s on 16 vCPUs (AMD EPYC)."]}